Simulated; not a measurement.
{"formula": "LiBa2Si3", "space_group": "Fddd", "property": "Seebeck coefficient against doping and temperature", "of": {"carriers": "holes"}, "method": {"name": "Boltzmann equation at a constant relaxation time, on r²SCAN's bands with spin–orbit coupling", "program": "The DFT code and BoltzTraP2 26.3.1", "known_error": "In our tests on 18 doped crystals with gaps under 1 eV in r²SCAN, it missed 76 measured coefficients by 24 μV/K in the median, and nine in ten by under 100. Our checks add no k-points between the lines that a note describes, so a value can occasionally be off by several times what they show, above all where many bands cross near an edge, as in a supercell."}, "notes": ["The undoped values hang on the gap, and the coefficient above all on the assumption that electrons and holes have the same relaxation time.", "Each mass is that of one parabolic band with as many holes and the same conductivity or Seebeck coefficient. Those are of the holes alone, and count the undoped crystal's own among them.", "The values without an axis are for grains of all orientations side by side.", "While one sign of carrier conducts, the coefficient depends on how the relaxation time changes with energy, and not on its length. The second set of values has scattering in proportion to the density of states, which in doped crystals missed measurements by more, nearly always falling short, and sometimes had the wrong sign.", "The highest power factor is sought among the dopings of 10¹⁷ to 10²¹ per cm³ that give the coefficient the carriers' own sign, and leave the Fermi level within 0.5 eV of the gap.", "Doping only moves the Fermi level in the static crystal's bands, which is crude at 10²¹ per cm³. Phonon drag and polarons are left out, and whether the crystal can be so doped or so heated isn't calculated."], "caution": "Some of these results are doubtful; see the notes after them.", "values": {"net_doping_per_cm3": [1e+18, 1e+19, 1e+20, 1e+21], "seebeck_coefficient_microvolt_per_K": {"300 K": [null, 384, 225, 56], "600 K": [-108, -66, 188, 92], "900 K": [-71, -63, 14, 111]}, "seebeck_coefficient_with_scattering_by_density_of_states_microvolt_per_K": {"300 K": [-132, 321, 182, 31], "600 K": [-91, -59, 152, 68], "900 K": [-38, -32, 26, 86]}, "seebeck_coefficient_by_axis_microvolt_per_K": {"a": {"300 K": [-237, 352, 229, 43], "600 K": [-202, -172, 121, 76], "900 K": [-156, -150, null, 99]}, "b": {"300 K": [-55, 373, 215, 70], "600 K": [-127, -86, 183, 105], "900 K": [-80, -73, 6, 118]}, "c": {"300 K": [271, 420, 235, null], "600 K": [null, 114, 242, 85], "900 K": [null, null, 128, 109]}}, "conductivity_over_relaxation_time_1e18_per_ohm_m_s": {"300 K": [0.045, 0.14, 1.4, 13], "600 K": [1.1, 1.1, 1.6, 11], "900 K": [3.4, 3.3, 3.3, 9.5]}, "conductivity_over_relaxation_time_by_axis_1e18_per_ohm_m_s": {"a": {"300 K": [0.046, 0.095, 0.87, 8.8], "600 K": [1.1, 1.0, 1.1, 6.7], "900 K": [3.2, 3.1, 2.8, 5.8]}, "b": {"300 K": [0.059, 0.18, 1.7, 16], "600 K": [1.5, 1.4, 2.0, 14], "900 K": [4.5, 4.5, 4.4, 13]}, "c": {"300 K": [0.03, 0.14, 1.5, 15], "600 K": [0.72, 0.74, 1.6, 12], "900 K": [2.3, 2.4, 2.7, 10]}}, "undoped_seebeck_coefficient_microvolt_per_K": {"300 K": -269, "600 K": -113, "900 K": -72}, "undoped_seebeck_coefficient_with_scattering_by_density_of_states_microvolt_per_K": {"300 K": -295, "600 K": -94, "900 K": -38}, "undoped_seebeck_coefficient_by_axis_microvolt_per_K": {"a": {"300 K": -392, "600 K": -205, "900 K": -156}, "b": {"300 K": -278, "600 K": -131, "900 K": -81}, "c": {"300 K": null, "600 K": null, "900 K": null}}, "undoped_conductivity_over_relaxation_time_1e18_per_ohm_m_s": {"300 K": 0.051, "600 K": 1.1, "900 K": 3.4}, "undoped_conductivity_over_relaxation_time_by_axis_1e18_per_ohm_m_s": {"a": {"300 K": 0.06, "600 K": 1.1, "900 K": 3.2}, "b": {"300 K": 0.068, "600 K": 1.5, "900 K": 4.6}, "c": {"300 K": 0.026, "600 K": 0.71, "900 K": 2.3}}, "undoped_carriers_of_each_sign_per_cm3": {"300 K": 9.8e+17, "600 K": 3e+19, "900 K": 1.2e+20}, "fermi_level_below_the_valence_band_top_eV": {"300 K": [-0.1, -0.06, 0.01, 0.14], "600 K": [-0.11, -0.1, -0.04, 0.13], "900 K": [-0.1, -0.1, -0.07, 0.1]}, "conductivity_mass_in_electron_masses": {"300 K": [2.1, 2.1, 2.1, 2.1], "600 K": [2.2, 2.2, 2.2, 2.6], "900 K": [2.6, 2.6, 2.6, 3.0]}, "seebeck_mass_in_electron_masses": {"300 K": [null, 2.5, 2.6, 1.9], "600 K": [2.2, 2.2, 2.1, 1.6], "900 K": [1.8, 1.8, 1.8, 1.5]}, "highest_power_factor_over_relaxation_time_1e10_W_per_m_K2_s": {"300 K": null, "600 K": 13, "900 K": 12}, "doping_at_that_power_factor_per_cm3": {"300 K": null, "600 K": 4e+20, "900 K": 8e+20}, "seebeck_coefficient_at_that_power_factor_microvolt_per_K": {"300 K": null, "600 K": 159, "900 K": 121}, "gap_of_these_bands_eV": 0.22}, "structure": {"origin_choice": 2, "cell": {"a": 8.743, "b": 15.2, "c": 19.535}, "sites": [["Li", "16f", 0.125, 0.2926, 0.125], ["Ba", "16g", 0.125, 0.125, 0.0007], ["Ba", "16g", 0.125, 0.125, 0.4997], ["Si", "16f", 0.125, 0.4677, 0.125], ["Si", "32h", 0.1112, 0.2966, 0.8788]], "relaxed_in": "r²SCAN", "starting_structure": "a calculated one from the Materials Project"}, "ground_state": {"method": "r²SCAN", "program": "dft", "energy_above_hull_meV_per_atom": 0, "magnetic_order": "none"}, "notes_on_the_results": {"notes": ["The undoped crystal's own electrons and holes change the coefficient by 10 μV/K or more up to 10¹⁹ per cm³ at 300 K, up to 10²⁰ at 600 K and up to 10²¹ at 900 K, and the second set's often at heavier doping and lower temperature too. Those values, of which some even have their sign reversed, hang on the gap, and on giving electrons and holes the same relaxation time. r²SCAN usually makes a gap too narrow. HSE06 gives these bands a gap of 0.34 eV.", "The bands have a gap of 0.22 eV, against a gap of 0.22 eV without spin–orbit coupling.", "Within 0.3 eV of their top, the valence bands have maxima at Γ (one valley).", "The sums count the calculated bands' states within 1.2 eV of the band edges, with BoltzTraP2's limit on the Fermi function's argument (fd._FD_XMAX) set to 60. For the second set, our script finds the mean squared velocity at each energy in bins of 0.005 meV, on up to eight randomly shifted k-meshes.", "BoltzTraP2 interpolated the bands from 337 k-points that symmetry leaves distinct, and misses further points near the edges by about 5 meV. The crystal's lattice planes lie up to 9.8 Å apart, so each k-point near a band edge was put on a line of 12 across the zone, at right angles to those planes. As a check, the sums were repeated with lines of half as many, and with a Fourier series that is smoother from one line to the next, and on a coarser mesh of the interpolated bands, each time with other random shifts. That changes the given tables of Seebeck coefficients and conductivities by 5% or less, with a coefficient's size taken as at least 86 μV/K and at most 500. Any that it changes by over 5%, or doesn't give, is null, as is an axis's coefficient wherever its conductivity is. So is any mass or power factor that rests on one, or itself changes by over 10%, or whose best doping isn't settled.", "The remaining notes are on the crystal's structure and ground state.", "Learned potentials relaxed some other structures of this formula and put them higher, and DFT didn't calculate them, so one may still be lower.", "In r²SCAN, a gap as narrow as this crystal's is often half the real one, or less."]}, "run_times": {"this_property": ["r²SCAN+SOC single point with band energies, 4 runs (24 atoms, 32 k-points): from 33 s (bands at 18 k-points) to 80 s (bands at 33 k-points) on 16 vCPUs, summing to 3.7 min.", "r²SCAN+SOC single point with band energies (24 atoms, 32 k-points, bands at 222 k-points): 10 min on 16 vCPUs (Intel Xeon).", "BoltzTraP2, band interpolation and Boltzmann transport, 4 runs (24 atoms, 16 bands): from 21 s to 37 s (both of those: 337 irreducible k-points) on 4 vCPUs (AMD EPYC), summing to 1.8 min.", "BoltzTraP2, band interpolation and search for valleys (24 atoms, 16 bands, 121 irreducible k-points): 4 s on 4 vCPUs (AMD EPYC).", "Together these used 3.8 vCPU-hours."]}}